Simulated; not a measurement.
{"formula": "Zr5Ge3N", "space_group": "P6_3/mcm", "property": "phonon-limited electrical resistivity", "method": {"name": "Harmonic phonons and their coupling to the electrons by linear response in r²SCAN, without spin–orbit coupling, and then the Boltzmann equation, whose result our own script scales to the converged plasma energy", "program": "dft", "known_error": "In our tests it gave 0.35 to 1.6 times the measured resistivities of 37 compounds, and typically 0.85 times."}, "notes": ["The mesh of phonons stands for a supercell 11 Å wide. The electrons' smearing of 0.4 eV, with which the phonons were calculated, can hide a weak charge-density wave. For the sums over the Fermi surface, the phonons and their coupling were interpolated onto a much denser mesh.", "The resistivity that is given without an axis is the inverse of the conductivity's mean over directions, the mean free path is a mean too, and the plasma energy a root mean square.", "In our tests on 20 superconductors, λ in r²SCAN was typically 1.5 times the value inferred from experiment."], "caution": "Some of these results are doubtful; see the notes after them.", "structure": {"cell": {"a": 7.997, "c": 5.66}, "sites": [["Zr", "4d", "1/3", "2/3", 0], ["Zr", "6g", 0.2317, 0, 0.25], ["Ge", "6g", 0.596, 0, 0.25], ["N", "2b", 0, 0, 0]], "relaxed_in": "r²SCAN", "starting_structure": "a guess, made by putting other elements into another crystal's structure, and relaxing or resizing it with learned potentials"}, "values": {"resistivity_300K_microohm_cm": 64, "resistivity_by_axis_300K_microohm_cm": {"a": 93, "c": 40}, "resistivity_rise_300K_percent_per_K": 0.37, "resistivity_77K_microohm_cm": 9.7, "resistivity_of_8nm_wire_along_best_of_three_axes_300K_microohm_cm": 49, "current_weighted_mean_free_path_300K_nm": 4.4, "drude_lifetime_300K_fs": 11, "electronic_thermal_conductivity_by_wiedemann_franz_300K_W_per_m_K": 11, "plasma_energy_eV": 2.6, "plasma_energy_by_axis_eV": {"a": 2.2, "c": 3.4}, "root_mean_square_fermi_speed_1e6_m_per_s": 0.34, "states_of_both_spins_at_fermi_level_per_eV_per_atom": 0.39, "electron_phonon_coupling_lambda": 0.4, "transport_electron_phonon_coupling": 0.42, "phonon_energy_below_which_half_of_the_transport_coupling_lies_meV": 16, "phonon_energy_below_which_half_of_the_resistivity_at_77K_lies_meV": 14}, "ground_state": {"method": "r²SCAN", "program": "dft", "energy_above_hull_meV_per_atom": 0, "magnetic_order": "none"}, "notes_on_the_results": {"notes": ["In μΩ cm, the resistivity is 1207 times the transport coupling, λ_tr, over the square of the plasma energy in eV, times 0.94 for how fully 300 K excites the phonons, and times 0.95 for the rest: the current favours the states that scatter least, and the bands change within kT of the Fermi level. The rise with temperature and the value at 77 K are by Ziman's formula, which at 77 K lay 10 to 80% above the full Boltzmann equation in our tests.", "The wire is a square one along c, the best of three directions at right angles, whose walls scatter every electron diffusely. Wires in other directions may differ: in our two tests on cubic metals, they gave up to 7% more in NiAl, and about twice as much in ReO₃.", "The mean free path isn't scaled to the converged plasma energy, and its convergence with the mesh for the Fermi surface wasn't checked. With an eighth of the points on the mesh for the Fermi surface, the resistivity comes out within 1%, and the wire's differs by 1%. The full mesh's density of states is within 3% of the converged one. The phonons' own mesh wasn't refined."]}, "run_times": {"this_property": ["r²SCAN single point (18 atoms, 36 k-points): 24 s on 4 vCPUs (Intel Xeon).", "r²SCAN single point (18 atoms, 441 k-points): 7 s on 16 vCPUs (AMD EPYC).", "r²SCAN relaxation (18 atoms, 175 k-points, 2 steps): 7 s on 16 vCPUs (AMD EPYC).", "r²SCAN DFPT electron–phonon coupling with its ground state, Boltzmann resistivity and Eliashberg equations (18 atoms, 6×6×6 k-mesh, 2×2×2 q-mesh, 16×16×16 fine k- and q-mesh): 23 min on 60 vCPUs (Intel Xeon).", "Together these used 23 vCPU-hours."]}}